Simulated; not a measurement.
{"formula": "Mg4P6N12S", "space_group": "I-43m", "property": "band gap under pressure", "method": {"name": "r²SCAN, from cells of slightly less and more volume with the shape and atoms relaxed, at 0 K", "program": "dft", "known_error": "In our tests of r²SCAN on nine mostly stiff crystals without moments, the gap's dE/d ln V was on average 1.0 eV from the measured one and its dE/dP 7 meV per GPa, though a soft crystal's error per GPa can be many times that."}, "notes": ["The remaining notes are on the crystal's structure and ground state.", "The gap in r²SCAN is typically 20 to 30% too narrow, by our tests."], "values": {"gap_slope_with_pressure_meV_per_GPa": 45.1, "gap_slope_with_log_volume_eV": -6.91, "least_direct_gap_slope_with_log_volume_eV": -7.5, "hydrostatic_bulk_modulus_GPa": 153}, "structure": {"cell": {"a": 8.285}, "sites": [["Mg", "8c", 0.1712, 0.1712, 0.1712], ["P", "12d", 0.25, 0.5, 0], ["N", "24g", 0.1427, 0.1427, 0.4173], ["S", "2a", 0, 0, 0]], "relaxed_in": "r²SCAN", "starting_structure": "a measured one from the Crystallography Open Database"}, "ground_state": {"method": "r²SCAN", "program": "dft", "energy_above_hull_meV_per_atom": 0, "band_gap_eV": 5.52, "magnetic_order": "none"}, "notes_on_the_results": {"notes": ["With 2% less and more volume (steps of 0.02 in ln V), and the shape and atoms relaxed, the pressure changes by +3.19 and −2.95 GPa, which is a bulk modulus of 153 GPa.", "The r²SCAN gap changes by +138 meV when squeezed and by −138 meV when stretched, so dE/d ln V is −6.91 eV and dE/dP is 45.1 meV per GPa.", "The least direct gap changes by +150 meV when squeezed and by −150 meV when stretched, so its dE/d ln V is −7.50 eV and its dE/dP is 49.0 meV per GPa."]}, "run_times": {"this_property": ["r²SCAN relaxation in a fixed cell, 3 runs (23 atoms, 6×6×6 k-mesh): from 21 s (3 steps) to 37 s (4 steps) on 16 vCPUs, summing to 86 s.", "r²SCAN single point with band energies, 3 runs (23 atoms, 32 k-points, bands at 8 k-points): 10 s each on 4 vCPUs (AMD EPYC), summing to 30 s.", "Together these used 25 vCPU-minutes."]}}